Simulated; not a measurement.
{"formula": "Rb2NaCeBr6", "space_group": "P2_1/c", "property": "orbital make-up of the electronic states", "method": {"name": "r²SCAN+U (U = 1 eV on Ce), with Löwdin's projections of the states", "program": "dft", "known_error": "We haven't tested it with a U on an f shell, and without a U another choice of orbitals often changes a share by 10 to 60% of itself, and typically moves a centre by 0.1 eV, or by 0.3 for an early metal's d and 0.7 for a metal's p."}, "notes": ["The DFT code projects the states on free atoms' orbitals, made orthogonal by Löwdin's method, and our own script averages over energy, so counts and shares are approximate.", "A shell's centre is the mean energy of the middle 80% of its filled states, over all its element's atoms, and its marks are the means around their 10% and 90% points. Its count includes its share of the bonds, so a formally empty shell has one too.", "Energies are from the valence-band top, and states are counted down to −12 eV, or −17 for Rb 4p, Ce 5d and Br 4p. A shell may have gaps between its marks, so its centre is a mean and needn't be a level. Weight in a distant band can pull a mark far out, and the centre too.", "The U lowers the filled states of the shell that it acts on and raises the empty ones, so these figures depend on its size.", "The shares of the highest filled and the lowest empty state are means over any states that are degenerate with them. Those within 0.3 eV can differ, since a flatter band nearby can outweigh that state.", "The rest of the states lies in shells that aren't named, such as most elements' outer s, or in no orbital, as between the atoms. Most metals' empty p shells aren't projected on, so their neighbours' counts and shares take in part of that weight.", "The d shell of Ce is wide enough to take in part of the neighbours' states, so its weight in the filled states can be too high.", "These states are calculated without spin–orbit coupling, which would split Br 4p, Ce 4f and Rb 4p.", "The remaining notes are on the crystal's structure and ground state.", "In our tests on UO₂, CeO₂ and CeF₃, the gap in r²SCAN+U was about 1 to 3 eV too narrow (against the measured gaps in Chen and Kaltsoyannis, J. Phys. Chem. C 126, 11426, 2022; Lukens et al., Chemical Science, 2023; and Itoh et al., Journal of Luminescence, 2009).", "r²SCAN+U can choose the wrong magnetic order, or give one to a crystal that really has none."], "caution": "The crystal's structure or ground state is in some doubt; see the notes after the results.", "structure": {"cell": {"a": 7.828, "b": 8.238, "c": 13.672, "beta": 124.34}, "sites": [["Rb", "4e", 0.2254, 0.0718, 0.7489], ["Na", "2a", 0, 0, 0], ["Ce", "2d", 0.5, 0, 0.5], ["Br", "4e", 0.1515, 0.1965, 0.4538], ["Br", "4e", 0.2612, 0.7035, 0.4542], ["Br", "4e", 0.3416, 0.0203, 0.2502]], "relaxed_in": "r²SCAN+U (U = 1 eV on Ce)", "starting_structure": "a calculated one from the Alexandria database"}, "values": {"filled_shells": {"Rb 4p": {"electrons_per_atom": 6.0, "centre_eV": -10.36, "lower_mark_eV": -10.4, "upper_mark_eV": -10.3}, "Ce 5d": {"electrons_per_atom": 1.6, "centre_eV": null, "lower_mark_eV": null, "upper_mark_eV": -2.3}, "Ce 4f": {"electrons_per_atom": 1.2, "centre_eV": -0.15, "lower_mark_eV": -1.9, "upper_mark_eV": 0.0}, "Br 4p": {"electrons_per_atom": 5.6, "centre_eV": -2.25, "lower_mark_eV": -3.1, "upper_mark_eV": -1.6}}, "shares_within_0.3_eV_of_the_valence_band_top_percent": {"Ce 4f": 100}, "shares_within_0.3_eV_of_the_conduction_band_bottom_percent": {"Ce 4f": 96, "Br 4p": 3, "the rest": 1}, "shares_of_the_highest_filled_state_percent": {"Ce 4f": 100}, "shares_of_the_lowest_empty_state_percent": {"Ce 4f": 97, "Br 4p": 2, "the rest": 2}, "other_spins_edge_below_the_valence_band_top_eV": 1.55, "other_spins_edge_above_the_conduction_band_bottom_eV": 0.87, "top_and_bottom_have_opposite_spins": false}, "ground_state": {"method": "r²SCAN+U", "program": "dft", "energy_above_hull_meV_per_atom": 15, "magnetic_order": "ferromagnetic", "kind_of_order_is_decided_in_this_method": false}, "notes_on_the_results": {"notes": ["Part of Ce 5d lies far down, among the s bands, which pull its lower mark down to −14.2 eV, and can pull its centre too, which comes out at −3.91 eV, so neither is given as a value.", "The highest energy at which Rb 4p holds most of the states is −10.30 eV, and the next band begins 6.70 eV above that.", "The remaining notes are on the crystal's structure and ground state.", "The magnetic order is undecided, since the lowest states are too close to rank with confidence. The spins lie 7.8 Å or more apart and hardly couple, so they would be paramagnetic at all but the lowest temperatures.", "The electrons with a U may settle in several states, and this is the lowest that a search found in this cell."]}, "run_times": {"this_property": ["r²SCAN+U single point with density of states (20 atoms, 36 k-points, 245-point k-mesh for the density of states, spin-polarised): 4.2 min on 16 vCPUs (Intel Xeon)."]}}